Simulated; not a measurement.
{"formula": "Bi2AsS2", "space_group": "C2/m", "property": "point defect", "of": {"defect": "Bi vacancy", "site": ["Bi", "4i", 0.2736, 0, 0.8331]}, "method": {"name": "r²SCAN+rVV10 supercell at one k-point, searched from several starting structures in PBEsol, corrected for its size, and set against HSE06's band edges", "program": "VASP 6.6.1, with our DFT code for the band edges and the permittivity, and pydefect 0.10.1 for the correction", "known_error": "This sort of defect wasn't checked systematically, but donors' levels deeper than 0.1 eV were 0.4 eV from measured ones on average, and anion vacancies' 0.6 eV; formation energies were 0.5 eV off for Schottky and Frenkel pairs, nearly all in halides, and a like calculation of neutral oxygen vacancies was 0.8 eV off."}, "notes": ["Charges from +3 to −3 were calculated, in a supercell of 50 atoms whose images lie 10.8 Å apart. There, at one mean-value k-point, away from Γ, VASP relaxed 25 defect structures with PBEsol, and then, with r²SCAN+rVV10, the best at each charge that the defect held. A relaxation stops, often at its first step in the second functional, once it is predicted to gain under 4 meV more in the first or 8 meV in the second, and that gain is counted. One that runs out of steps may have up to 50 meV left. The size correction (after Kumagai and Oba) uses a static permittivity of 17 to 65 by axis, from our DFT code's perturbation theory with r²SCAN. That functional gives this crystal a direct gap of only 0.53 eV, so the permittivity is a rough one, from a coarse k-mesh that avoids the points of high symmetry. Of two sites it is on the one that is lowest at a charge of +1, by 1.46 eV in PBEsol. Its other charges were started only there, and on another site its levels may differ.", "Only the nearest neighbours are listed, so longer bonds may be left out.", "The remaining notes are on the crystal's structure and ground state.", "Without spin–orbit coupling, the gap in r²SCAN+rVV10 of a compound of Pb, Bi or Po can be far wider than the real one, as it is in PbTe and Bi₂Te₃.", "With spin–orbit coupling a gap in r²SCAN+rVV10 is usually too narrow, so it needn't be nearer the real one than the gap without."], "caution": "Some of these results are doubtful; see the notes after them.", "structure": {"cell": {"a": 10.841, "b": 4.057, "c": 12.699, "beta": 112.94}, "sites": [["Bi", "4i", 0.087, 0, 0.3975], ["Bi", "4i", 0.2736, 0, 0.8331], ["As", "4i", 0.1152, 0, 0.0088], ["S", "4i", 0.3317, 0, 0.4211], ["S", "4i", 0.4737, 0, 0.7634]], "relaxed_in": "r²SCAN+rVV10", "starting_structure": "a calculated one, made by putting other elements into a structure from the Materials Project or the Crystallography Open Database and relaxing it with the learned potential PET-OMat"}, "values": {"host_band_gap_eV": 0.68, "stable_charges": [1, -3], "further_charges_may_be_stable": true, "transition_levels": [{"charges": "+1/-3", "above_valence_band_eV": 0.4, "below_conduction_band_eV": 0.27}], "formation_energy_with_fermi_level_at_valence_band_top_eV": {"+1": 1.35, "0": 1.78, "-1": 2.29, "-3": 2.96}, "formation_energy_with_fermi_level_in_mid_gap_eV": 1.69, "growth_for_these_energies": {"favours_the_defect": "most", "chemical_potentials_from_elements_at_0_K_eV": {"Bi": -0.09}, "in_equilibrium_with": ["the phases into which the crystal would decompose, in its place", "elemental As", "solid BiAs (structure by analogy)"]}, "capture_of_a_carrier": {"charge_before": 0, "captures": "hole", "zero_phonon_line_eV": 0.43, "relaxation_energy_eV": 0.57, "mean_phonon_energy_meV": 8, "huang_rhys_factor": 70.6, "classical_barrier_to_nonradiative_capture_eV": 0.01, "emission_peak_if_radiative_eV": null, "emission_width_at_300_K_eV": null}}, "ground_state": {"method": "r²SCAN+rVV10", "program": "our DFT code", "energy_above_hull_meV_per_atom": 15, "magnetic_order": "none"}, "notes_on_the_results": {"notes": ["Aligned by the mean electrostatic potential, HSE06's valence-band top lies 0.13 eV below r²SCAN+rVV10's, and its conduction-band bottom 0.12 eV above r²SCAN+rVV10's, whose gap is 0.42 eV with the supercell's settings. Spin–orbit coupling is left out, and may narrow that gap by up to about 1 eV. Unless it is said below, a deep level stays put while those edges move, so its depth changes by that edge's shift.", "The level (+1/−3) is where those two charges cross, but the charge −2 may be stable between them, since its hole might trap itself in so polar a crystal, and no distortion that would trap it was calculated. Whatever that state's energy, the charges −1 and −3 cross 0.34 eV above the valence-band top and 0.34 eV below the conduction-band bottom. The charge of +1 may not be stable at all, since the state at a charge of −2 may lie lower.", "At a charge of +1, one As atom nearby moves 2.0 Å towards the site, and then has 1 S at 2.25 Å and 2 As at 2.56 to 2.60 Å, and 5 atoms have between them formed 1 As–S bond of 2.25 Å, 1 As–As bond of 2.56 Å and 1 Bi–S bond of 2.75 Å. At a charge of −3, its nearest S (at first 2.64 Å away) moves about 0.05 Å inwards, and its 2 nearest As (at first 2.78 Å away) move about 0.45 Å inwards.", "At a charge of −1 it or the atoms near it can rearrange, but the best such structure that was found misses being stable by 0.14 eV where it comes nearest: one As atom nearby moves 1.8 Å towards the site, and then has 1 S at 2.27 Å and 2 As at 2.54 to 2.74 Å.", "These energies put the crystal 15 meV per atom above its competing phases of other formulas, which is within the functional's error, so it is taken as level with them, which narrows the chemical potentials' range or fixes them.", "At a charge of 0 the defect can capture a hole from the valence-band top, which frees 0.43 eV. The atoms then move, by 10.6 amu^½ Å in mass-weighted distance, and give 0.57 eV to phonons, which is more than that, so it gives off no light. Of that relaxation, 0.08 eV is the correction for the cell's size, mostly for the ions' polarisation beyond it. The motion and its forces are only those within the cell. By the forces that set off that motion, the phonons' mean energy is 8 meV, and so the Huang–Rhys factor is 71. The two states' parabolas cross 0.01 eV up, which is the classical barrier to capture without light. Any error in HSE06's gap passes into these energies. This capture is at the level (+1/0), 0.43 eV above the valence-band top and 0.25 eV below the conduction-band bottom. That isn't among the levels above, since the state at a charge of 0 misses being stable by 0.03 eV where it comes nearest. In that state, with one unpaired electron and 63% of the atoms' spin on one Bi, one As atom nearby moves 2.0 Å towards the site, and then has 1 S at 2.25 Å and 2 As at 2.58 to 2.61 Å. Stiff modes rule the phonons' mean energy, so the Huang–Rhys factor is a lower bound. In our tests in GaN, this method's emission peaks were 0.15 to 0.9 eV too low.", "These further numbers aren't settled. A state at a charge of −2 isn't counted, since a carrier might trap itself more deeply. If it is counted, then by r²SCAN+rVV10's own states, at +3, +1, 0, −1, −2 and −3, the metastable (−2/−3) lies 0.32 eV above the valence-band top, and (+1/−3) lies 0.27 eV below the conduction-band bottom.", "Two or more of the vacancy's holes can bond the anions around it in many ways, and the search began from few of those. In our tests on cations' vacancies a wider one lowered some states by over 1 eV, and changed the stable charges of 25 of 38, mostly by adding a positive one low in the gap. So at the charges that hold that many holes the energy may be too high, and a stable charge or a level may be missing or wrong. A separate search, for the crystal's doping limits, found this defect lower, with a formation energy at the valence-band top of 2.38 eV at a charge of −3, though perhaps on another site. So a stable charge or a level may be missing or wrong here.", "With the Fermi level at the valence-band top, the formation energy is 2.42 eV at a charge of +3. By these runs that charge is never stable, and in a larger cell the defect may not keep it."]}, "run_times": {"this_property": ["Our DFT code, r²SCAN single point, 2 runs (10 atoms): 8 s (36 k-points) and 12 s (180 k-points) on 4 vCPUs (Intel Xeon).", "Our DFT code, r²SCAN single point with band energies, 3 runs (10 atoms): from 14 s (100 k-points, bands at 4 k-points) to 22 s (108 k-points, bands at 39 k-points) on 4 vCPUs, summing to 58 s.", "Our DFT code, HSE06 single point with band energies (10 atoms, 100 k-points, bands at 5 k-points): 4.3 min on 16 vCPUs (AMD EPYC).", "Our DFT code, r²SCAN DFPT permittivity and Born charges with their ground state (10 atoms, 40 k-points): 2.0 min on 16 vCPUs (AMD EPYC).", "Our DFT code, r²SCAN DFPT Γ-point phonons with their ground state (10 atoms, 40 k-points): 7.0 min on 16 vCPUs (AMD EPYC).", "pydefect, finite-size charge corrections, 29 runs: 2 to 4 s each on 4 vCPUs (AMD EPYC), summing to 72 s.", "Its runs, timed or not, include those on the perfect crystal, and any on an element, but not those behind its hull of competing phases."]}}